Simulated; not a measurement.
{"formula": "SrAgAl3", "space_group": "Cmcm", "property": "optical response and colour of a metal", "method": {"name": "r²SCAN", "program": "dft", "known_error": "In our tests on 21 metals, its reflectance near 633 nm missed the measured one by 4 percentage points in the median, but by 19 to 28 in copper, TiN and AuAl₂, and in an earlier test by 38 in VN."}, "notes": ["The spectrum is that of independent particles, without local fields or spin–orbit coupling. The free electrons' damping isn't calculated, but taken as 0.1 eV. The transitions between bands are smeared by 0.1 eV, and their lifetimes, which would smooth peaks and dips, are left out.", "A reflectance is a flat surface's at normal incidence, and the colour is that of its mirror reflection in daylight. They and ε are means over polarisations. The film is free-standing and has that mean ε, and the sunlight is AM1.5G. The sphere is far smaller than the wavelength, and a value for a range is a mean over photon energy. The dip is the lowest clear local minimum from 390 to 750 nm, and its place is only rough.", "r²SCAN puts the filled d bands of Ag too high, so any transitions from them begin too low, in a true metal by some tenths of an eV.", "The lowest plasmon is taken as the first energy at which ε₁ rises through zero with an ε₂ under 2, or under 5 if that zero is sharp. The strongest peak of energy loss can lie far higher. Over 8 eV ε₁ often grazes zero, so the plasmon can be many eV wide, and another zero could have counted. Its energy hasn't been tested against measurement."], "structure": {"cell": {"a": 6.291, "b": 11.361, "c": 6.093}, "sites": [["Sr", "4c", 0, 0.2442, 0.25], ["Ag", "4c", 0, 0.8763, 0.25], ["Al", "4c", 0, 0.6451, 0.25], ["Al", "8e", 0.267, 0, 0]], "relaxed_in": "r²SCAN", "starting_structure": "a calculated one from the Open Quantum Materials Database"}, "values": {"unscreened_plasma_energy_of_free_electrons_eV": 4.77, "least_unscreened_plasma_energy_over_polarisations_eV": 4.36, "polarisation_of_plasmon_and_onset": "along c", "lowest_plasmon_eV": 12.33, "interband_onset_eV": null, "reflectance_percent": {"450 nm": 50, "550 nm": 56, "633 nm": 58, "650 nm": 58}, "permittivity_at_633_nm": {"ε1": -4.8, "ε2": 19}, "dip_in_reflectance": {"wavelength_nm": 440, "reflectance_percent": 50}, "interband_ε2": {"0.5 eV": 68, "0.75 eV": 45, "1 eV": 31, "1.25 eV": 27, "1.5 eV": 17, "2 eV": 18, "3 eV": 16, "5 eV": 4.0}, "plasmonic_quality_−ε1/ε2_at_633_nm": 0.25, "colour_CIELAB": {"L*": 79, "a*": 0, "b*": 5, "C*": 5}, "sunlight_absorbed_by_an_opaque_piece_percent": 38, "daylight_through_a_10_nm_film_percent": 27, "width_of_hyperbolic_range_eV": 0.0, "absorption_of_a_small_sphere_in_water_um2_per_um3": {"400 to 700 nm": 16, "700 to 1350 nm": 6.3}, "mean_interband_ε2_from_800_to_2500_nm": 36}, "ground_state": {"method": "r²SCAN", "program": "dft", "energy_above_hull_meV_per_atom": 0, "magnetic_order": "none"}, "notes_on_the_results": {"notes": ["The free electrons' plasma energy is 4.77 eV (4.4 along a, 4.9 along b and 5.0 along c). The plasmon is given for light polarised along c, where the crystal conducts best. With the transitions between bands, the lowest plasmon lies at 12.33 eV, where that polarisation's ε₁ rises through zero and ε₂, with the free electrons' part, is 0.53.", "For light polarised along c, the ε₂ of the transitions between bands is already over 1 at 0.3 eV, the lowest energy that is looked at, so no onset is given. A clear window, in which it stays under 1 just above the plasmon, is looked for only where the plasmon lies under 5 eV.", "At 633 nm, by axis, ε is −8.7 + 20i along a, 2.0 + 17i along b and −7.6 + 20i along c. Depending on the polarisation, it reflects 63% along a, 49% along b and 62% along c, a contrast of 14 points.", "The absorption of a small sphere of it in water has no strong, clear peak between 0.5 and 5 eV, but rises to 126 μm² per μm³ by 5 eV. The sphere's plasmon needs ε₁ near −3.5 and a small ε₂.", "From 1.64 eV to 2.94 eV, ε₁ is negative for one polarisation and positive for another. But to count as hyperbolic it has to be larger in size than ε₂ in both, and no such range is 0.05 eV wide. Within that stretch it comes nearest at 1.80 eV, where ε is −6.6 + 23i along a, 3.2 + 14i along b and −5.4 + 23i along c."]}, "run_times": {"this_property": ["r²SCAN single point with independent-particle optics (10 atoms, 300 k-points, 112 bands, k·p interpolation between the k-points): 69 s on 4 vCPUs (AMD EPYC)."]}}